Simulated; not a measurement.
{"formula": "Ba3CrN3", "space_group": "P6_3/m", "property": "band gap", "method": {"name": "HSE06, without phonons or spin–orbit coupling", "program": "dft", "known_error": "In our tests HSE06 closed several narrow gaps, of up to 0.3 eV, and an optical one of 0.75 eV. A zero can also be false where the real crystal has a lower symmetry."}, "notes": ["The calculation keeps the crystal's symmetry, so it could miss a gap that needs orbitals or charges to order, or atoms to pair."], "caution": "The crystal's structure or ground state is in some doubt; see the notes after the results.", "values": {"band_gap_eV": 0.0}, "structure": {"cell": {"a": 8.344, "c": 5.439}, "sites": [["Ba", "6h", 0.3614, 0.0795, 0.25], ["Cr", "2c", "1/3", "2/3", 0.25], ["N", "6h", 0.1353, 0.68, 0.25]], "relaxed_in": "r²SCAN", "starting_structure": "a calculated one from the Materials Project"}, "ground_state": {"method": "r²SCAN", "program": "dft", "energy_above_hull_meV_per_atom": 0, "band_gap_eV": 0.0, "magnetic_order": "none"}, "notes_on_the_results": {"notes": ["The valence and conduction bands overlap, by at least 0.28 eV.", "The remaining notes are on the crystal's structure and ground state.", "The ground state's bands, in r²SCAN, touch or overlap only slightly, and that functional can close a real gap."]}, "run_times": {"this_property": ["HSE06 single point with band energies (14 atoms, 80 k-points, bands at 4 k-points): 3.2 min on 16 vCPUs (AMD EPYC).", "HSE06 single point (14 atoms, 80 k-points): 48 s on 16 vCPUs (AMD EPYC).", "Together these used 64 vCPU-minutes."]}}